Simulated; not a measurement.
{"formula": "Sr2ZrSnO6", "space_group": "Fm-3m", "property": "relaxed structure and formation energy", "method": {"name": "r²SCAN", "program": "dft", "known_error": "On oxides and halides in our tests, it missed measured formation enthalpies by 0.07 eV per atom and volumes by 1% on average. Its competing phases and elements may have used any of our builds. Put on one zero, their energies agreed within 0.13 meV per atom in nine of ten, but about one magnetic run in fifty ended in another state."}, "notes": ["A learned potential took the relaxation's first steps, and DFT finished it. No distortion of lower symmetry was looked for, except any that an order of spins or orbitals brings, so the crystal may be unstable against one.", "The values with spin–orbit coupling rest on a further run, with no atom moved. All the others leave it out.", "The hull is built from a list of measured and predicted phases of these elements, in the same method. Most of those were relaxed by a learned potential and then loosely by DFT, which in a few left the potential's cell as it was.", "In our tests the cohesive energies of 22 transition metals missed by 0.4 eV per atom on average, and a compound carries its elements' errors in proportion.", "The relaxed crystal is itself among the listed phases, one from the Materials Project.", "The gap in r²SCAN is typically 20 to 30% too narrow, by our tests."], "structure": {"cell": {"a": 8.204}, "sites": [["Sr", "8c", 0.25, 0.25, 0.25], ["Zr", "4a", 0, 0, 0], ["Sn", "4b", 0.5, 0.5, 0.5], ["O", "24e", 0.2518, 0, 0]], "relaxed_in": "r²SCAN", "before_relaxation": {"source": "a calculated one from the Materials Project", "space_group": "Fm-3m", "cell": {"a": 8.306}, "sites": [["Sr", "8c", 0.25, 0.25, 0.25], ["Zr", "4a", 0, 0, 0], ["Sn", "4b", 0.5, 0.5, 0.5], ["O", "24e", 0.2517, 0, 0]]}}, "values": {"formation_energy_eV_per_atom": -3.019, "energy_above_hull_meV_per_atom": 33, "cohesive_energy_eV_per_atom": 5.98, "band_gap_eV": 5.01, "gap_is_direct": true, "least_direct_gap_eV": 5.01, "density_g_per_cm3": 5.79, "volume_Å3_per_atom": 13.8, "magnetic_order": "none", "formation_energy_with_spin_orbit_eV_per_atom": -3.017, "band_gap_with_spin_orbit_eV": 5.01, "least_direct_gap_with_spin_orbit_eV": 5.01, "dimensions_of_bonding": 3, "is_polar": false, "nearest_neighbours_Å": {"Sn–O": 2.04, "Zr–O": 2.07, "Sr–O": 2.9}, "neighbours": {"Sr": "12 O at 2.90 Å [SrO₁₂ cuboctahedron]", "Zr": "6 O at 2.07 Å [ZrO₆ octahedron]", "Sn": "6 O at 2.04 Å [SnO₆ octahedron]", "O": "1 Sn at 2.04 Å, 1 Zr at 2.07 Å (Sn–O–Zr 180°) and 4 Sr at 2.90 Å"}, "shortest_distances_of_other_pairs_Å": {"Sr–Zr": 3.55, "Sr–Sn": 3.55}, "lowest_mixture_of_other_formulas": [{"formula": "SrSnO3", "space_group": "Pnma", "share_of_atoms": 0.5, "formation_energy_eV_per_atom": -2.482, "structure_is_from": "the Materials Project"}, {"formula": "SrZrO3", "space_group": "Pnma", "share_of_atoms": 0.5, "formation_energy_eV_per_atom": -3.592, "structure_is_from": "the Materials Project"}], "energy_above_that_mixture_meV_per_atom": 18}, "notes_on_the_results": {"notes": ["Through its 12 O, Sr shares faces with 6 Sr, 4 Zr and 4 Sn, and corners with 12 Sr. Through its 6 O, Zr shares faces with 8 Sr, and corners with 6 Sn. Through its 6 O, Sn shares faces with 8 Sr, and corners with 6 Zr.", "The formation energy is relative to fcc Sr (ferromagnetic in r²SCAN, unlike the real metal; the moments lower that metal by about 8 meV per Sr atom), ω-Zr (lower in r²SCAN than its usual form), grey Sn and O₂ molecules.", "The crystal lies 33 meV per atom above another structure of this formula, one from Alexandria in space group P2_1/c. That structure has a formation energy of −3.052 eV per atom and 13.6 Å³ per atom, and is listed with 20 atoms in its primitive cell. On its own mesh of k-points, that structure's gap is 4.9 eV in r²SCAN.", "No moments survive from a start with parallel spins.", "The band gap is direct, at Γ."]}, "run_times": {"relaxation_and_ground_state": ["The learned potential PET-MAD, first guess at the structure, which DFT may not use (10 atoms): 13 s on 4 vCPUs (AMD EPYC).", "r²SCAN single point, 3 runs (10 atoms): from 5 s (4×4×4 k-mesh) to 8 s (4×4×4 k-mesh, spin-polarised) on 4 vCPUs (AMD EPYC), summing to 19 s.", "r²SCAN relaxation (10 atoms, 4×4×4 k-mesh, 5 steps): 10 s on 4 vCPUs (AMD EPYC).", "r²SCAN single point with band energies, 2 runs (10 atoms, 4×4×4 k-mesh): 6 s (bands at 2 k-points) and 10 s (bands at 32 k-points) on 4 vCPUs (AMD EPYC).", "r²SCAN+SOC single point with band energies (10 atoms, 4×4×4 k-mesh, bands at 7 k-points): 10 s on 4 vCPUs (AMD EPYC).", "Together these used 4.5 vCPU-minutes."]}}